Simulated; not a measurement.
{"formula": "AgP2Se6", "space_group": "C2/c", "property": "Bader charges", "method": {"name": "r²SCAN+rVV10, with Bader's analysis of the density", "program": "our DFT code", "known_error": "In our tests on over 100 crystals, our DFT code's and VASP's mean charges of an element differed by 0.01 e in the median, and by about 0.3 e at most, in perchlorates, where our DFT code's match a calculation with all the electrons."}, "notes": ["Sites are numbered by element in the order of the structure's list, and are given only where an element's atoms differ by 0.05 e or more.", "A Bader charge is not an oxidation state: in a salt it's usually smaller, and in an alloy it also counts how the atoms share the space.", "Our own script averages the atoms' charges, and gives any maximum of the density on a bond between two like atoms of a non-metal or metalloid to those atoms.", "Electrons between the atoms, as in an electride, count as an atom's unless the density has a maximum there."], "values": {"mean_charges_e": {"Ag": 0.35, "P": 0.48, "Se": -0.22}, "charges_of_unlike_sites_e": {"Se1": -0.23, "Se2": -0.27, "Se3": -0.16}, "mean_basin_volumes_Å3": {"Ag": 21.6, "P": 15.3, "Se": 29.4}}, "structure": {"cell": {"a": 12.821, "b": 13.373, "c": 5.966, "beta": 116.72}, "sites": [["Ag", "4e", 0, 0.2229, 0.25], ["P", "8f", 0.2188, 0.4214, 0.2725], ["Se", "8f", 0.0942, 0.0824, 0.6087], ["Se", "8f", 0.1369, 0.2869, 0.0704], ["Se", "8f", 0.1485, 0.4307, 0.5619]], "relaxed_in": "r²SCAN+rVV10", "starting_structure": "a calculated one from the Alexandria database"}, "ground_state": {"method": "r²SCAN+rVV10", "program": "our DFT code", "energy_above_hull_meV_per_atom": 77, "magnetic_order": "none"}, "run_times": {"this_property": ["Our DFT code, r²SCAN+rVV10 single point with Bader charges (18 atoms, 224 k-points): 56 s on 16 vCPUs (Intel Xeon)."]}}